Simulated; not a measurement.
{"formula": "AgF", "space_group": "Fm-3m", "property": "each d shell's own U and V, and the gap and moments with them", "method": {"name": "linear response for U and V, starting from the crystal as relaxed in r²SCAN", "program": "dft", "settings": {"element": "Ag"}, "run_in": "PBEsol+U+V", "as_run": ["Linear response in the DFT code, in PBEsol, gives this crystal no U. Ag has a full d shell, with every orbital at least 99% filled, and a full shell barely responds to a shift of its levels, so that a U from it would mean nothing."], "in_general": "U, the repulsion within a d shell, and V, that with the ligands' p shells, come from their occupations' response to shifted levels, self-consistently in PBEsol, on the ground state's structure and magnetic order. A U belongs to its functional and orbitals, here the 2+ ions'. Gaps missed measured ones by 0.7 eV on average. A 3d oxide's valence top can be falsely O p, as in LiCoO₂. The DFT code calculates the states, their responses and each U and V. Our own scripts take means, gaps and orbitals' shares from its outputs, and the middle of any V that it gives only as a range."}, "structure": {"cell": {"a": 4.921}, "sites": [["Ag", "4a", 0, 0, 0], ["F", "4b", 0.5, 0.5, 0.5]], "relaxed_in": "r²SCAN", "starting_structure": "a measured one from the Crystallography Open Database"}, "values": {"mean_U_by_linear_response_in_eV": null, "mean_V_to_the_ligands_by_linear_response_in_eV": null, "band_gap_by_PBEsol+U+V_in_eV": null, "largest_moment_of_an_atom_by_PBEsol+U+V_in_μB": null, "d_share_of_the_valence-band_top_by_PBEsol+U+V_in_%": null}, "notes_on_the_results": {"notes": ["Linear response in the DFT code, in PBEsol, gives this crystal no U. Ag has a full d shell, with every orbital at least 99% filled, and a full shell barely responds to a shift of its levels, so that a U from it would mean nothing."]}, "run_times": {"this_calculation": ["PBEsol+U+V ground state (2 atoms, 5×5×5 k-mesh): 1 s on 4 vCPUs (Intel Xeon)."]}}